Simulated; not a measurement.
{"material": "amorphous C₅₈Si₄₂ at 2.315 g/cm³", "family": "covalent amorphous films", "design": {"base": "Si", "second": "C", "second_percent": 58, "third": null, "third_percent": 0, "fourth": null, "fourth_percent": 0, "packing": 87}, "nominal_atomic_percent": {"C": 58.0, "Si": 42.0}, "method": "One cell of this glass, which learned potentials quenched from the melt and DFT then relaxed. One cell's values scatter about the glass's. Springs hindered gas molecules from forming while it was hot, and where there is Si they also hinder any O from bonding to C or H. The density is an input. So fast a quench leaves far more dangling bonds than a real film has, and the composition may really crystallise or unmix. VASP then calculated the cells in r²SCAN+rVV10 at one k-point, without spin. A cell counts as relaxed if no force is over 0.15 eV/Å. A learned potential proposes how the ions follow a strain or a field, and directions in which it slides are pinned. That can leave one cell's modulus a fifth too high. The moduli are Voigt's averages, an upper bound. Neighbours are counted within 0.4 Å of the sum of their covalent radii but not across four-membered rings, and their means are over the atoms other than hydrogen. The mean bond length averages each kind of bond's median, and leaves out bonds to hydrogen. The formation energy is from the elements' crystals and molecules, whose runs had their own cutoff and k-meshes, with no correction. The electrons' responses are plain r²SCAN's. The spectrum is of independent electrons on a finer mesh, with the empty bands raised by HSE06's shift. The index is at 633 nm, from ε∞ in a finite field, with that spectrum's dispersion. A defect's absorption can pull a cell's index below √ε∞.", "check_against_measurements": {"summary": "Against measurements on deposited films, at their measured densities, this method's mean error, and its root-mean-square error in a change, were: Young's modulus 15% high and 31% (9 cases, and 4 with no value); index 31% high and 76% (10 cases, and 7 with no value); dielectric constant κ 4% low and 23% (13 cases, and 1 with no value). Over amorphous materials of all sorts, they were 1% high and 2% for 50 bond lengths, and 1% high and 13% for 53 coordination numbers. The index did no better than predicting no change. No formation energy or thermal conductivity was compared.", "properties": {"Young's modulus": {"bar": "missed, with an error in a change of 31%, against a bar of 22% and 143% for predicting no change", "least_change_taken_as_resolved": "37%"}, "dielectric constant κ": {"bar": "missed, with an error in a change of 23%, against a bar of 15% and 40% for predicting no change", "least_change_taken_as_resolved": "27%"}, "mean bond length": {"bar": "missed, with an error in a change of 2.7% among films, against a bar of 2% and 22% for predicting no change", "least_change_taken_as_resolved": "4%"}, "mean coordination number": {"bar": "missed, with an error in a change of 13% (15% among films), against a bar of 10% and 69% for predicting no change", "least_change_taken_as_resolved": "17%"}}, "failed": {"refractive index": "an error in a change of 76%, against a bar of 3.5% and 18% for predicting no change"}}, "atoms_in_the_cell": {"C": 58, "Si": 42}, "density_g_per_cm3": 2.315, "youngs_modulus_gpa": 196.09, "mean_coordination": 3.66, "mean_bond_length_angstrom": 1.864, "formation_energy_ev_per_atom": 0.475, "pressure_gpa": -8.344, "static_dielectric_constant": 10.635, "refractive_index": 2.937, "bulk_modulus_gpa": 102.246, "shear_modulus_gpa": 83.063, "electronic_dielectric_constant": 7.435, "hse06_gap_between_levels_at_gamma_ev": 0.964, "failures": [], "structure_from_the_learned_potential": {"cubic_cell_side_angstrom": 11.041, "positions_angstrom": {"C": [[7.369, 8.305, 1.712], [1.316, 3.408, 1.746], [9.833, 3.222, 2.937], [5.271, 2.905, 5.535], [7.181, 8.329, 0.26], [6.524, 7.301, 4.043], [2.787, 1.869, 10.718], [3.411, 0.272, 5.719], [1.6, 8.696, 0.298], [5.156, 4.647, 1.528], [8.205, 7.268, 8.816], [0.952, 5.791, 3.636], [6.214, 2.49, 6.443], [1.696, 6.383, 2.385], [5.118, 0.723, 8.966], [5.315, 2.254, 0.821], [2.056, 4.238, 6.207], [10.201, 1.506, 10.435], [4.303, 3.686, 8.157], [7.21, 2.654, 9.591], [0.547, 9.361, 10.608], [2.835, 4.742, 10.803], [10.503, 8.298, 2.762], [5.495, 8.55, 8.602], [8.777, 3.971, 5.749], [6.841, 4.061, 3.235], [1.706, 2.32, 9.821], [1.648, 4.564, 7.647], [2.602, 7.903, 9.21], [2.774, 8.121, 10.648], [3.16, 1.407, 6.129], [9.09, 10.971, 1.779], [8.57, 5.808, 8.738], [4.096, 7.667, 0.348], [1.32, 8.085, 8.618], [0.402, 8.99, 9.243], [7.812, 0.971, 1.718], [7.999, 9.131, 6.389], [8.173, 1.009, 4.569], [10.305, 2.34, 7.608], [6.416, 6.141, 6.81], [4.13, 8.086, 5.933], [4.349, 7.992, 1.87], [5.754, 5.756, 9.869], [5.936, 10.189, 4.068], [7.651, 4.204, 0.789], [3.55, 6.964, 4.868], [4.633, 3.245, 1.819], [0.913, 3.679, 5.349], [9.423, 6.935, 5.507], [9.066, 1.762, 7.567], [10.137, 7.871, 6.458], [10.693, 4.733, 0.009], [6.571, 4.82, 1.948], [9.479, 9.014, 6.87], [9.018, 5.758, 2.851], [0.29, 5.129, 7.768], [8.9, 10.385, 9.618]], "Si": [[2.965, 3.124, 1.007], [8.237, 5.52, 6.684], [3.635, 3.175, 6.443], [5.847, 8.633, 2.826], [7.104, 2.375, 0.512], [5.731, 2.37, 8.339], [8.021, 2.233, 6.06], [5.24, 10.303, 8.014], [8.335, 8.651, 9.984], [10.548, 3.785, 6.46], [0.579, 3.827, 3.48], [4.624, 9.943, 5.63], [10.303, 6.703, 3.748], [10.221, 10.045, 8.313], [10.043, 10.778, 0.074], [5.734, 7.704, 10.316], [9.157, 1.46, 2.974], [7.631, 10.319, 4.955], [5.403, 6.774, 5.364], [5.537, 2.88, 3.585], [1.943, 6.025, 5.314], [3.993, 7.597, 7.881], [10.272, 5.253, 9.279], [5.088, 5.495, 8.129], [0.995, 8.094, 1.931], [0.309, 1.366, 8.87], [7.324, 4.647, 9.987], [3.35, 7.083, 2.988], [9.368, 4.507, 1.465], [2.638, 3.898, 9.101], [0.667, 7.046, 7.106], [4.397, 5.623, 0.149], [1.4, 5.12, 0.883], [6.594, 0.837, 3.245], [8.533, 4.239, 3.897], [0.303, 2.875, 0.059], [7.343, 6.484, 2.547], [8.921, 9.201, 2.548], [4.441, 1.291, 10.577], [8.059, 7.981, 4.823], [6.975, 7.894, 7.597], [8.6, 1.338, 9.327]]}}, "structure_relaxed_by_dft": {"cubic_cell_side_angstrom": 11.041, "positions_angstrom": {"C": [[7.361, 8.322, 1.749], [1.295, 3.425, 1.732], [9.848, 3.246, 2.953], [5.266, 2.892, 5.565], [7.225, 8.266, 0.266], [6.471, 7.284, 4.035], [2.846, 1.858, 10.757], [3.365, 0.154, 5.741], [1.644, 8.719, 0.279], [5.281, 4.334, 1.279], [8.191, 7.298, 8.765], [0.823, 5.852, 3.478], [6.246, 2.507, 6.468], [1.623, 6.407, 2.273], [5.179, 0.71, 8.985], [5.373, 2.673, 0.82], [2.049, 3.97, 6.508], [10.208, 1.542, 10.411], [4.339, 3.625, 8.229], [7.245, 2.648, 9.606], [0.583, 9.378, 10.596], [2.859, 4.716, 10.834], [10.473, 8.361, 2.736], [5.445, 8.498, 8.588], [8.808, 4.04, 5.735], [6.84, 4.09, 3.243], [1.723, 2.318, 9.841], [1.672, 4.517, 7.755], [2.605, 7.853, 9.212], [2.805, 8.094, 10.644], [3.17, 1.29, 6.182], [9.084, 11.011, 1.768], [8.549, 5.776, 8.715], [4.115, 7.604, 0.332], [1.334, 8.082, 8.616], [0.428, 8.996, 9.235], [7.776, 0.982, 1.734], [7.961, 9.154, 6.412], [8.17, 1.026, 4.566], [10.404, 2.369, 7.52], [6.384, 6.111, 6.792], [4.046, 7.984, 5.93], [4.352, 7.915, 1.876], [5.78, 5.714, 9.841], [5.91, 10.178, 4.127], [7.744, 4.231, 0.776], [3.447, 6.813, 4.859], [4.551, 3.221, 2.016], [1.073, 4.103, 5.377], [9.396, 6.967, 5.5], [9.128, 1.856, 7.543], [10.111, 7.899, 6.453], [10.718, 4.776, 11.035], [6.661, 4.72, 1.848], [9.463, 9.045, 6.867], [8.967, 5.799, 2.83], [0.294, 5.157, 7.821], [8.911, 10.393, 9.624]], "Si": [[2.956, 3.12, 1.048], [8.222, 5.567, 6.7], [3.659, 3.026, 6.564], [5.85, 8.646, 2.847], [7.18, 2.419, 0.561], [5.782, 2.359, 8.358], [8.048, 2.288, 6.041], [5.196, 10.253, 8.051], [8.3, 8.646, 9.975], [10.576, 3.921, 6.457], [0.589, 3.899, 3.423], [4.602, 9.848, 5.635], [10.229, 6.769, 3.69], [10.247, 10.064, 8.318], [10.046, 10.807, 0.058], [5.816, 7.628, 10.287], [9.148, 1.481, 2.963], [7.64, 10.323, 4.967], [5.342, 6.711, 5.346], [5.553, 2.913, 3.652], [1.675, 5.997, 5.172], [3.972, 7.51, 7.872], [10.246, 5.303, 9.293], [5.103, 5.439, 8.124], [0.948, 8.129, 1.875], [0.336, 1.372, 8.856], [7.364, 4.64, 9.961], [3.272, 7.065, 2.972], [9.417, 4.561, 1.474], [2.689, 3.843, 9.191], [0.635, 7.053, 7.115], [4.446, 5.552, 0.09], [1.398, 5.136, 0.837], [6.562, 0.855, 3.312], [8.517, 4.277, 3.88], [0.311, 2.883, 0.053], [7.267, 6.487, 2.502], [8.87, 9.255, 2.533], [4.505, 1.396, 10.573], [7.99, 7.999, 4.847], [6.947, 7.869, 7.59], [8.627, 1.332, 9.319]]}}, "run_times": ["melt and quenches on learned NEPs in LAMMPS, and an anneal on PET-MAD-S 1.6, 6 runs (100 atoms): 2,524 to 6,556 s each on 4 vCPUs (AMD EPYC, Intel Xeon).", "r²SCAN+rVV10 relaxation in VASP, 6 runs (100 atoms): 642 to 1,335 s each on 16 vCPUs (AMD EPYC).", "r²SCAN response to a field in VASP, 4 runs (100 atoms): 822 to 2,438 s each on 16 vCPUs (AMD EPYC, Intel Xeon).", "r²SCAN response to a field in VASP (again, by damped steps, as the Born charges had missed their sum rule), 3 runs (100 atoms): 4,367 to 6,163 s each on 16 vCPUs (AMD EPYC).", "r²SCAN+rVV10 force constants in VASP, 4 runs (100 atoms): 587 to 755 s each on 16 vCPUs (AMD EPYC).", "r²SCAN+rVV10 elastic constants in VASP, 6 runs (100 atoms): 860 to 1,352 s each on 16 vCPUs (AMD EPYC).", "HSE06 levels in VASP, 4 runs (100 atoms): 78 to 129 s each on 16 vCPUs (AMD EPYC).", "r²SCAN optical spectrum in VASP, 4 runs (100 atoms): 385 to 578 s each on 16 vCPUs (AMD EPYC)."]}